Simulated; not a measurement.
{"formula": "LiZnI3", "space_group": "P-1", "property": "Bader charges", "method": {"name": "r²SCAN+rVV10, with Bader's analysis of the density", "program": "our DFT code", "known_error": "In our tests on over 100 crystals, our DFT code's and VASP's mean charges of an element differed by 0.01 e in the median, and by about 0.3 e at most, in perchlorates, where our DFT code's match a calculation with all the electrons."}, "notes": ["Sites are numbered by element in the order of the structure's list, and are given only where an element's atoms differ by 0.05 e or more.", "A Bader charge is not an oxidation state: in a salt it's usually smaller, and in an alloy it also counts how the atoms share the space.", "Our own script averages the atoms' charges, and gives any maximum of the density on a bond between two like atoms of a non-metal or metalloid to those atoms.", "The values leave out spin–orbit coupling.", "The remaining notes are on the crystal's structure and ground state.", "The gap of a halide in r²SCAN+rVV10 is typically 25 to 35% too narrow, by our tests.", "With spin–orbit coupling a gap in r²SCAN+rVV10 is usually too narrow, so it needn't be nearer the real one than the gap without."], "caution": "The crystal's structure or ground state is in some doubt; see the notes after the results.", "values": {"mean_charges_e": {"Li": 0.89, "Zn": 0.81, "I": -0.57}, "charges_of_unlike_sites_e": {"I1": -0.63, "I2": -0.51, "I3": -0.56}, "mean_basin_volumes_Å3": {"Li": 4.1, "Zn": 15.5, "I": 52.3}}, "structure": {"cell": {"a": 7.585, "b": 7.54, "c": 7.154, "alpha": 91.98, "beta": 89.44, "gamma": 119.42}, "sites": [["Li", "2i", 0.1892, 0.1568, 0.1446], ["Zn", "2i", 0.1863, 0.5142, 0.8551], ["I", "2i", 0.1747, 0.1736, 0.7546], ["I", "2i", 0.1716, 0.518, 0.2324], ["I", "2i", 0.4762, 0.8341, 0.7274]], "relaxed_in": "r²SCAN+rVV10", "starting_structure": "a calculated one from the Alexandria database"}, "ground_state": {"method": "r²SCAN+rVV10", "program": "our DFT code", "energy_above_hull_meV_per_atom": 37, "magnetic_order": "none"}, "notes_on_the_results": {"notes": ["The remaining notes are on the crystal's structure and ground state.", "The crystal's relaxation moved far from the starting structure."]}, "run_times": {"this_property": ["Our DFT code, r²SCAN+rVV10 single point with Bader charges (10 atoms, 120 k-points): 22 s on 16 vCPUs (Intel Xeon)."]}}